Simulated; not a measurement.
{"material": "Fe(110) on HfN(110) (rock salt structure)", "family": "metal films on conducting carbides and nitrides", "design": {"metal": "Fe(110)", "substrate": "HfN(110)"}, "interface": "Fe(110) on HfN(110) (rock salt structure)", "metal_structure": "bcc", "model": "A clean film on a clean face, at 0 K. It is strained to a common cell with at least six of its atoms to a layer, and never to a smaller one or a multiple of that, even where the two lattices match, so it usually meets the face at many different sites. The work of adhesion is the work to part them, or twice the metal's surface energy if that is less. The contact angle follows from it by the Young–Dupré equation.", "method": "r²SCAN+rVV10 with PAW at 450 eV, in the DFT code. The learned potential PET-MAD searched for the face's reconstruction and the film's placing, and DFT relaxed the lowest that it found, with the ceramic's lower half held and the film's outer layers rigid. There is no dipole correction. Each material's crystal and surface energy, and an insulator's band edges, were calculated once beforehand, and aren't among this design's timed runs.", "check_against_measurements": {"summary": "The work of adhesion was compared with published wetting, mostly read at second hand (Samsonov 1980, Xiao 1996, Nicholas 1998, Frage 2002, and others). Nearly all is of liquid drops, whose works were divided by 0.78, the median ratio of the liquids' measured tensions to the calculated surface energies. Only six pairs on these crystals were scored, too few for a verdict. Changes between Ag, Cu, Co and Ni on TiN were 0.89 J/m² off, against 1.68 for predicting none. The one change of substrate was 2.7 J/m² off, against a single doubtful angle for Co on ZrN, so the least change is supported only for a change of metal. On TiN and TiC, Ag, Cu, Co and Sn came out 0.5 to 1.2 J/m² too high. Pairs that reacted in the laboratory or were disputed were left out, though some are allowed here, such as Co on TiC. The angle was not scored, and the height is unchecked. Those six are all on the rock salt structure. Two that were found later, Cu on Mo₂C and Ag on Ti₂SnC, were missed by 0.1 and 0.2 J/m². The second was calculated to wet fully, so its value is just twice silver's surface energy. The other structures are unchecked, as are films of Sb, Bi and compounds.", "properties": {"work of adhesion": {"bar": "missed, with an error in a change of 1.30 J/m² where at most 0.45 was allowed, on 4 independent changes where 8 were needed", "least_change_taken_as_resolved": "1.5 J/m²"}}}, "warnings": ["PET-MAD has no spin and distorts iron films, so this placing is little better than random. A defect left in the film can lower the work by about 0.25 J/m².", "The pair was screened for reactions by a potential with no spin, which can miss this metal's."], "work_of_adhesion_J_per_m2": 3.85, "work_to_part_J_per_m2": 3.85, "work_to_part_before_sides_relax_J_per_m2": 4.17, "work_to_part_by_PET_MAD_J_per_m2": 3.94, "given_back_as_sides_relax_J_per_m2": {"film": 0.27, "ceramic": 0.05}, "contact_angle_degrees": 69, "metal_surface_energy_J_per_m2": 2.84, "ceramic_surface_energy_mean_of_both_faces_J_per_m2": 3.13, "first_layer_above_highest_ceramic_atom_angstrom": 2.14, "first_layer_to_nearest_ceramic_atom": {"Fe–N": {"least_angstrom": 2.07, "mean_angstrom": 2.74, "film_atoms": 15, "film_atoms_near_the_least": 6, "near_means_within_angstrom": 0.35}, "Fe–Hf": {"least_angstrom": 2.49, "mean_angstrom": 2.73, "film_atoms": 15, "film_atoms_near_the_least": 11, "near_means_within_angstrom": 0.35}}, "in_the_top_angstrom_of_a_cell_of_the_bare_face": "1 Hf and 1 N", "area_angstrom2": 86.5, "film_principal_strains": [0.027, -0.0257], "angle_as_laid_between_film_shortest_in_plane_bond_and_face_shortest_repeat_degrees": 21.1, "k_mesh": [4, 2, 1], "structure_relaxed_by_PET_MAD": {"cell_angstrom": [[-6.385, 0.0, 0.0], [-3.193, -13.545, 0.0], [0.0, 0.0, 26.658]], "elements": ["N", "N", "N", "N", "N", "N", "Hf", "Hf", "Hf", "Hf", "Hf", "Hf", "N", "N", "N", "N", "N", "N", "Hf", "Hf", "Hf", "Hf", "Hf", "Hf", "N", "N", "N", "N", "N", "N", "Hf", "Hf", "Hf", "Hf", "Hf", "Hf", "N", "N", "N", "N", "N", "N", "Hf", "Hf", "Hf", "Hf", "Hf", "Hf", "N", "N", "N", "N", "N", "N", "Hf", "Hf", "Hf", "Hf", "Hf", "Hf", "N", "N", "N", "N", "N", "N", "Hf", "Hf", "Hf", "Hf", "Hf", "Hf", "Fe", "Fe", "Fe", "Fe", "Fe", "Fe", "Fe", "Fe", "Fe", "Fe", "Fe", "Fe", "Fe", "Fe", "Fe", "Fe", "Fe", "Fe", "Fe", "Fe", "Fe", "Fe", "Fe", "Fe", "Fe", "Fe", "Fe", "Fe", "Fe", "Fe", "Fe", "Fe", "Fe", "Fe", "Fe", "Fe", "Fe", "Fe", "Fe", "Fe", "Fe", "Fe", "Fe", "Fe", "Fe", "Fe", "Fe", "Fe", "Fe", "Fe", "Fe", "Fe", "Fe", "Fe", "Fe", "Fe", "Fe", "Fe", "Fe", "Fe"], "positions_angstrom": [[-6.387, -6.768, 5.567], [-6.387, -2.253, 5.567], [-3.194, -6.768, 5.567], [-3.194, -2.253, 5.567], [-6.387, -11.283, 5.567], [-3.194, -11.283, 5.567], [-6.387, -9.026, 5.5], [-6.387, -4.511, 5.5], [-3.194, -9.026, 5.5], [-3.194, -4.511, 5.5], [-6.387, -13.541, 5.5], [-3.194, -13.541, 5.5], [-4.79, -9.025, 7.036], [-4.79, -4.51, 7.036], [-7.983, -9.025, 7.036], [-1.598, -4.51, 7.036], [-4.79, -13.54, 7.036], [-7.983, -13.54, 7.036], [-4.791, -6.768, 6.962], [-4.791, -2.253, 6.962], [-1.598, -6.768, 6.962], [-1.598, -2.253, 6.962], [-4.791, -11.283, 6.962], [-7.983, -11.283, 6.962], [-6.385, -6.773, 8.647], [-6.385, -2.258, 8.647], [-3.193, -6.773, 8.647], [-3.193, -2.258, 8.647], [-6.385, -11.288, 8.647], [-3.193, -11.288, 8.647], [-6.385, -9.03, 8.647], [-6.385, -4.515, 8.647], [-3.193, -9.03, 8.647], [-3.193, -4.515, 8.647], [-3.193, 0.0, 8.647], [0.0, 0.0, 8.647], [-4.774, -9.026, 10.317], [-4.783, -4.51, 10.246], [-8.003, -9.031, 10.318], [-1.603, -4.515, 10.252], [-1.591, 0.003, 10.248], [-4.796, 0.001, 10.253], [-4.792, -6.77, 10.231], [-4.789, -2.254, 10.224], [-1.602, -6.776, 10.249], [-1.596, -2.255, 10.221], [-4.793, -11.281, 10.252], [-7.988, -11.285, 10.241], [-6.415, -6.763, 11.85], [-6.364, -2.255, 11.853], [-3.192, -6.773, 11.874], [-3.183, -2.26, 11.854], [-6.383, -11.298, 11.863], [-3.195, -11.288, 11.887], [-6.399, -9.032, 11.943], [-6.389, -4.485, 11.868], [-3.206, -9.033, 12.037], [-3.195, -4.488, 11.897], [-6.383, -13.572, 11.875], [-3.207, -13.567, 11.902], [-4.807, -8.94, 13.449], [-4.796, -4.437, 13.317], [-7.963, -9.116, 13.476], [-1.586, -4.508, 13.304], [-4.804, -13.57, 13.336], [-7.974, -13.612, 13.28], [-4.843, -6.651, 13.412], [-4.744, -2.25, 13.556], [-1.615, -6.723, 13.544], [-1.56, -2.274, 13.489], [-4.798, -11.352, 13.527], [-7.941, -11.402, 13.492], [-0.243, -1.923, 15.667], [-2.879, -2.46, 15.646], [-1.385, -4.472, 15.288], [-5.353, -4.084, 15.295], [-3.499, -5.701, 15.592], [-1.648, -7.311, 15.9], [-5.961, -6.38, 15.607], [-4.048, -8.15, 15.346], [-2.326, -9.736, 15.353], [-6.348, -8.961, 14.716], [-4.597, -10.594, 15.817], [-3.025, -12.221, 15.552], [-6.741, -11.659, 15.691], [-5.309, -13.644, 15.299], [-4.632, -0.365, 15.274], [0.432, -0.328, 17.242], [-1.847, -1.321, 17.315], [-0.317, -3.48, 17.253], [-4.59, -2.3, 17.094], [-2.658, -4.135, 17.274], [-0.939, -5.785, 17.361], [-4.953, -5.07, 17.324], [-3.35, -6.96, 17.371], [-1.517, -8.889, 17.366], [-5.643, -7.934, 17.221], [-3.76, -9.344, 17.36], [-2.133, -11.223, 17.308], [-6.184, -10.316, 17.362], [-4.639, -12.403, 17.28], [-6.819, -13.382, 17.245], [-0.624, -1.729, 19.14], [-2.966, -2.632, 19.14], [-1.263, -4.438, 19.14], [-5.307, -3.535, 19.14], [-3.604, -5.341, 19.14], [-1.901, -7.147, 19.14], [-5.945, -6.244, 19.14], [-4.243, -8.05, 19.14], [-2.54, -9.856, 19.14], [-6.584, -8.953, 19.14], [-4.881, -10.759, 19.14], [-3.178, -12.565, 19.14], [-7.222, -11.662, 19.14], [-5.52, -13.468, 19.14], [-4.668, -0.826, 19.14], [-0.305, -0.374, 21.158], [-2.646, -1.277, 21.158], [-0.944, -3.083, 21.158], [-4.988, -2.18, 21.158], [-3.285, -3.986, 21.158], [-1.582, -5.792, 21.158], [-5.626, -4.889, 21.158], [-3.923, -6.695, 21.158], [-2.22, -8.501, 21.158], [-6.264, -7.598, 21.158], [-4.562, -9.404, 21.158], [-2.859, -11.21, 21.158], [-6.903, -10.307, 21.158], [-5.2, -12.114, 21.158], [-7.542, -13.016, 21.158]]}, "structure_relaxed_by_DFT": {"cell_angstrom": [[-6.385, 0.0, 0.0], [-3.193, -13.545, 0.0], [0.0, 0.0, 26.658]], "elements": ["N", "N", "N", "N", "N", "N", "Hf", "Hf", "Hf", "Hf", "Hf", "Hf", "N", "N", "N", "N", "N", "N", "Hf", "Hf", "Hf", "Hf", "Hf", "Hf", "N", "N", "N", "N", "N", "N", "Hf", "Hf", "Hf", "Hf", "Hf", "Hf", "N", "N", "N", "N", "N", "N", "Hf", "Hf", "Hf", "Hf", "Hf", "Hf", "N", "N", "N", "N", "N", "N", "Hf", "Hf", "Hf", "Hf", "Hf", "Hf", "N", "N", "N", "N", "N", "N", "Hf", "Hf", "Hf", "Hf", "Hf", "Hf", "Fe", "Fe", "Fe", "Fe", "Fe", "Fe", "Fe", "Fe", "Fe", "Fe", "Fe", "Fe", "Fe", "Fe", "Fe", "Fe", "Fe", "Fe", "Fe", "Fe", "Fe", "Fe", "Fe", "Fe", "Fe", "Fe", "Fe", "Fe", "Fe", "Fe", "Fe", "Fe", "Fe", "Fe", "Fe", "Fe", "Fe", "Fe", "Fe", "Fe", "Fe", "Fe", "Fe", "Fe", "Fe", "Fe", "Fe", "Fe", "Fe", "Fe", "Fe", "Fe", "Fe", "Fe", "Fe", "Fe", "Fe", "Fe", "Fe", "Fe"], "positions_angstrom": [[-6.387, -6.768, 5.567], [-6.387, -2.253, 5.567], [-3.194, -6.768, 5.567], [-3.194, -2.253, 5.567], [-6.387, -11.283, 5.567], [-3.194, -11.283, 5.567], [-6.387, -9.026, 5.5], [-6.387, -4.511, 5.5], [-3.194, -9.026, 5.5], [-3.194, -4.511, 5.5], [-6.387, -13.541, 5.5], [-3.194, -13.541, 5.5], [-4.79, -9.025, 7.036], [-4.79, -4.51, 7.036], [-7.983, -9.025, 7.036], [-1.598, -4.51, 7.036], [-4.79, -13.54, 7.036], [-7.983, -13.54, 7.036], [-4.791, -6.768, 6.962], [-4.791, -2.253, 6.962], [-1.598, -6.768, 6.962], [-1.598, -2.253, 6.962], [-4.791, -11.283, 6.962], [-7.983, -11.283, 6.962], [-6.385, -6.773, 8.647], [-6.385, -2.258, 8.647], [-3.193, -6.773, 8.647], [-3.193, -2.258, 8.647], [-6.385, -11.288, 8.647], [-3.193, -11.288, 8.647], [-6.385, -9.03, 8.647], [-6.385, -4.515, 8.647], [-3.193, -9.03, 8.647], [-3.193, -4.515, 8.647], [-3.193, 0.0, 8.647], [0.0, 0.0, 8.647], [-4.78, -9.029, 10.273], [-4.783, -4.511, 10.259], [-7.992, -9.032, 10.274], [-1.59, -4.511, 10.265], [-1.598, -0.001, 10.269], [-4.793, -0.005, 10.263], [-4.784, -6.766, 10.26], [-4.786, -2.258, 10.262], [-1.592, -6.771, 10.274], [-1.595, -2.255, 10.263], [-4.792, -11.29, 10.273], [-7.986, -11.293, 10.265], [-6.388, -6.77, 11.855], [-6.401, -2.257, 11.855], [-3.183, -6.776, 11.876], [-3.173, -2.256, 11.852], [-6.386, -11.284, 11.857], [-3.196, -11.281, 11.881], [-6.39, -9.027, 11.911], [-6.369, -4.508, 11.904], [-3.193, -9.03, 11.958], [-3.178, -4.52, 11.912], [-6.394, -13.548, 11.901], [-3.199, -13.541, 11.918], [-4.817, -8.987, 13.367], [-4.763, -4.483, 13.359], [-7.955, -9.075, 13.373], [-1.578, -4.512, 13.354], [-4.801, -13.535, 13.358], [-8.002, -13.591, 13.369], [-4.806, -6.73, 13.402], [-4.783, -2.272, 13.381], [-1.579, -6.753, 13.474], [-1.6, -2.252, 13.443], [-4.807, -11.302, 13.458], [-7.957, -11.347, 13.427], [-0.336, -1.763, 15.745], [-2.896, -2.551, 15.748], [-1.235, -4.452, 15.403], [-5.193, -3.639, 15.587], [-3.557, -5.434, 15.614], [-1.84, -7.165, 15.916], [-5.95, -6.361, 15.739], [-4.109, -8.093, 15.623], [-2.249, -9.763, 15.566], [-6.365, -8.954, 15.038], [-4.546, -10.688, 15.885], [-2.883, -12.42, 15.663], [-6.817, -11.527, 15.757], [-5.173, -13.456, 15.398], [-4.431, -0.644, 15.465], [-0.064, -0.336, 17.656], [-2.419, -1.222, 17.639], [-0.787, -3.095, 17.642], [-4.783, -2.147, 17.617], [-3.139, -3.99, 17.647], [-1.42, -5.736, 17.694], [-5.472, -4.877, 17.657], [-3.778, -6.685, 17.691], [-2.051, -8.512, 17.737], [-6.111, -7.63, 17.66], [-4.336, -9.356, 17.733], [-2.597, -11.166, 17.692], [-6.649, -10.228, 17.657], [-4.967, -12.123, 17.687], [-7.309, -12.994, 17.64], [-0.428, -1.705, 19.696], [-2.769, -2.608, 19.696], [-1.066, -4.414, 19.696], [-5.11, -3.511, 19.696], [-3.407, -5.317, 19.696], [-1.705, -7.123, 19.696], [-5.749, -6.22, 19.696], [-4.046, -8.026, 19.696], [-2.343, -9.832, 19.696], [-6.387, -8.929, 19.696], [-4.684, -10.735, 19.696], [-2.982, -12.542, 19.696], [-7.026, -11.638, 19.696], [-5.323, -13.444, 19.696], [-4.472, -0.802, 19.696], [-0.108, -0.351, 21.715], [-2.45, -1.254, 21.715], [-0.747, -3.06, 21.715], [-4.791, -2.157, 21.715], [-3.088, -3.963, 21.715], [-1.385, -5.769, 21.715], [-5.429, -4.866, 21.715], [-3.727, -6.672, 21.715], [-2.024, -8.478, 21.715], [-6.068, -7.575, 21.715], [-4.365, -9.381, 21.715], [-2.662, -11.187, 21.715], [-6.706, -10.284, 21.715], [-5.004, -12.09, 21.715], [-7.345, -12.993, 21.715]]}, "run_times": ["search of a film's placings with PET-MAD (132 atoms): 135 s on 16 vCPUs (Intel Xeon).", "r²SCAN+rVV10 relaxation of a slab (132 atoms): 2,359 s on 60 vCPUs (AMD EPYC).", "r²SCAN+rVV10 relaxation of a slab, 4 runs (60 to 72 atoms): 112 to 515 s each on 16 vCPUs (AMD EPYC, Intel Xeon)."]}